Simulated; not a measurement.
{"formula": "BaPtP2", "space_group": "P2/m", "property": "plasma frequency and Fermi velocity", "method": {"name": "r²SCAN", "program": "The DFT code and BoltzTraP2 26.3.1", "known_error": "In our tests on 28 metals, its plasma frequencies missed the measured ones by 13% in the median and were mostly too high, most of all in the magnets Fe and FeSn, at 1.7 and 2.6 times the measured."}, "notes": ["BoltzTraP2 interpolated the bands from 598 irreducible k-points. The sums over the Fermi surface are at 300 K, without spin–orbit coupling. The plasma frequency is Drude's, unscreened. All electrons are taken to have one mean free path λ, which isn't calculated. Correlations that make electrons heavier are left out."], "structure": {"cell": {"a": 4.583, "b": 3.919, "c": 5.282, "beta": 98.8}, "sites": [["Ba", "1a", 0, 0, 0], ["Pt", "1g", 0.5, 0, 0.5], ["P", "2n", 0.2359, 0.5, 0.5998]], "relaxed_in": "r²SCAN", "starting_structure": "a calculated one from the Alexandria database"}, "values": {"plasma_frequency_eV": 1.79, "rms_fermi_velocity_1e5_m_per_s": 5.52, "resistivity_times_mean_free_path_1e-16_ohm_m2": 93.6, "lowest_plasma_frequency_eV": 1.16, "highest_plasma_frequency_eV": 2.19, "resistivity_times_mean_free_path_along_best_axis_1e-16_ohm_m2": 59.5, "resistivity_times_mean_free_path_along_worst_axis_1e-16_ohm_m2": 161}, "ground_state": {"method": "r²SCAN", "program": "dft", "energy_above_hull_meV_per_atom": 47, "magnetic_order": "none"}, "notes_on_the_results": {"notes": ["The plasma frequency is 2.19 eV at 2° from the normal to the bc plane, 1.86 along b and 1.16 at 2° from c, with a root mean square of 1.79. On their own k-mesh, these sums have 0.094 states per eV and atom at the Fermi level.", "The resistivity times λ is 59.5 × 10⁻¹⁶ Ω m² at 2° from the normal to the bc plane, 111 along b and 161 at 2° from c, with a harmonic mean of 93.6."]}, "run_times": {"this_property": ["r²SCAN single point with band energies, 2 runs (4 atoms, 490 k-points): 13 s (bands at 218 k-points) and 16 s (bands at 320 k-points) on 4 vCPUs (AMD EPYC).", "r²SCAN single point with band energies (4 atoms, 490 k-points, bands at 598 k-points): 7 s on 16 vCPUs (AMD EPYC).", "BoltzTraP2, band interpolation and Boltzmann transport, 2 runs (4 atoms, 2 bands): 6 s (218 irreducible k-points) and 6 s (598 irreducible k-points) on 4 vCPUs (AMD EPYC).", "Together these used 4.6 vCPU-minutes."]}}